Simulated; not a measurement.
{"material": "amorphous SiO₂/largely crystalline HfO₂ with an oxide layer of Pa", "family": "dipole layers between amorphous silica and largely crystalline hafnia", "design": {"dopant": "Pa", "codopant": null, "share": 50}, "added_cations_1e14_per_cm2": {"Pa": 7.26}, "method": "Learned potentials made this structure. NEP89 quenched the two films, and PET-MAD relaxed them, and then, with every mass set to 25 u, melted the middle of the stack at 5000 K, held it at 3200 K for 4.5 ps, cooled it to 1400 K in 9 ps and then to 100 K, and relaxed it. r²SCAN at 500 eV (PAW, Γ point, dipole correction) then relaxed it for up to 12 steps, towards 0.12 eV/Å. Atoms tagged 0 stayed where the potentials put them, and those tagged 2 moved as one body. The undoped stacks' and crystalline oxides' values were calculated beforehand in the DFT code, with the same PAW files. A threshold shift is the vacuum step of a blank, which is the same stack with a layer of HfO₂, less this stack's.", "check_against_measurements": "This method missed its check: for six elements, differences between mean shifts were 0.32 V off, where 0.25 was allowed and predicting no change gives 0.44. That supports a large change's direction, and not its size. The other quantities are unchecked. No measured shift was compared for Pa.", "limits": "There is no silicon channel, gate metal or fixed charge, and the layer was put at the interface by hand. The potentials have no explicit long-range electrostatics. PET-MAD's energies favour large dipoles more than r²SCAN's do, so it probably exaggerates differences between layers. The slab's free faces can set its gap. The melt's height is fixed by an assumed volume for each oxide, which the added thickness mostly repeats.", "note": "This is one small glass. Its step scatters from glass to glass by 0.6 to 1.2 V, depending on the layer, so only the mean of many is a prediction. A state's shares are as the DFT code divides it among the atoms, and another division would give other shares.", "zero_of_the_shifts": "The blank only adds HfO₂ to HfO₂, which should shift nothing, yet its vacuum step lies 0.26 ± 0.05 V from that of the stack with no layer, for an unknown cause. So the zero of these shifts is unsure by about that much, and those from the blank were mostly more negative than the measured ones.", "threshold_shift_of_all_cells_V": {"mean": -0.263, "standard_error": 0.056, "cells": 127, "mean_from_the_stack_with_no_layer": 0.001}, "r2SCAN": {"vacuum_step_hafnia_less_silica_eV": -0.805, "slab_gap_eV": 2.886, "highest_filled_state_shares": {"O": 0.95, "Si": 0.0, "Hf": 0.05, "Pa": 0.0}, "lowest_empty_state_shares": {"O": 0.12, "Si": 0.0, "Hf": 0.0, "Pa": 0.88}, "threshold_shift_V": -1.091, "largest_force_left_eV_per_angstrom": 0.082, "dopants": {"Pa": {"effective_coordination_number": 5.45, "oxygen_bond_angstrom": 2.181, "share_of_its_oxygens_on_Si": 0.51, "share_of_its_oxygens_on_Hf": 0.34}}, "Si_O_Si_bridges": 36, "oxygens_on_one_Si": 24, "O_O_bonds": 0}, "structure_from_the_learned_potentials": {"cell_angstrom": [10.5, 10.5, 30.0], "elements": "O O O O Si Si O Si Si Si Si O O Si O O O O Si O O O Si O O O Si Si O Si Si Si Si O O O O Si O O O Si O Si O O O O Si O O O O O O Si Si O Si O O O O O Si O O O O Si O O Hf O O O O O O O O O O O O O O Hf O Hf O Hf O O Hf O O O O O Hf Hf O Hf O O O O O Hf O Hf Hf Hf O Hf O Hf O Hf O O O O O O Hf Hf Hf O Hf O O O Hf Hf Hf O O O O Hf Hf O O O O Pa O O O Pa O O O O O Pa Pa Pa O Pa O O O Pa O O O O Pa O", "tags": "1110011010111111010010010010010001010111011110111000001101001110101001011121111211222112221122121211212122222221122212121212111222121121211211121111111111111111111111111111", "positions_angstrom": [[9.159, 6.169, 12.53], [5.765, 4.386, 12.271], [5.762, 2.944, 17.776], [1.158, 9.436, 7.479], [10.282, 9.322, 8.286], [1.299, 4.2, 16.277], [1.553, 4.793, 14.772], [3.871, 9.848, 6.794], [4.306, 9.455, 17.291], [7.702, 5.45, 6.745], [4.154, 0.038, 9.654], [3.989, 6.595, 11.312], [0.656, 4.981, 11.295], [7.116, 9.407, 19.636], [10.363, 3.453, 16.234], [4.503, 1.156, 12.686], [6.388, 6.367, 6.546], [8.154, 10.36, 10.329], [8.786, 3.986, 9.138], [4.925, 8.612, 6.624], [10.455, 3.982, 9.174], [4.45, 1.598, 9.115], [5.206, 7.167, 7.307], [2.703, 9.34, 17.053], [5.641, 7.363, 8.872], [8.546, 9.056, 5.706], [1.921, 1.0, 14.443], [4.771, 2.083, 7.602], [7.656, 3.997, 6.011], [1.354, 4.146, 9.96], [1.164, 9.407, 5.868], [3.706, 4.853, 8.202], [9.131, 0.048, 6.109], [4.842, 4.963, 9.457], [3.899, 6.18, 7.266], [8.471, 4.322, 10.677], [9.299, 10.493, 7.738], [6.783, 0.429, 10.974], [5.598, 10.066, 10.214], [1.782, 5.572, 17.095], [9.624, 7.906, 7.825], [9.544, 10.046, 11.098], [3.28, 1.58, 15.03], [9.839, 7.572, 13.103], [3.125, 10.385, 10.886], [0.422, 7.996, 5.46], [9.974, 0.935, 11.837], [6.457, 6.814, 11.226], [5.231, 6.461, 10.217], [3.931, 3.467, 7.37], [6.352, 2.299, 7.47], [4.395, 0.877, 6.559], [0.125, 0.099, 5.402], [2.744, 9.601, 5.609], [2.292, 10.284, 13.411], [10.009, 1.981, 13.102], [9.46, 7.758, 6.189], [0.887, 0.526, 15.618], [7.792, 2.586, 6.816], [8.871, 6.288, 5.969], [6.482, 1.998, 10.805], [6.368, 0.345, 19.873], [0.413, 2.451, 20.694], [8.246, 1.367, 5.826], [3.594, 10.31, 12.461], [8.867, 2.793, 8.027], [2.4, 3.088, 10.535], [2.251, 5.004, 8.901], [7.91, 5.144, 8.351], [9.548, 4.772, 11.822], [3.472, 9.816, 8.382], [0.012, 9.534, 9.872], [1.865, 2.579, 19.164], [8.172, 5.958, 16.655], [1.443, 9.446, 24.595], [0.535, 4.17, 18.932], [4.965, 8.133, 16.587], [5.884, 5.702, 17.681], [3.782, 6.709, 14.306], [6.685, 5.948, 24.598], [3.359, 9.46, 20.989], [5.598, 2.566, 20.42], [1.757, 7.696, 22.778], [9.5, 9.451, 24.546], [9.497, 5.956, 24.553], [0.94, 7.597, 18.948], [0.732, 0.96, 18.556], [5.538, 0.699, 24.167], [4.288, 4.206, 22.585], [8.13, 5.952, 23.076], [6.321, 8.052, 20.105], [4.325, 7.711, 20.347], [4.287, 0.699, 22.58], [7.013, 4.201, 22.782], [4.15, 2.262, 16.7], [7.012, 0.7, 22.782], [3.066, 6.038, 20.958], [4.243, 5.958, 24.543], [8.371, 5.954, 20.992], [8.039, 2.642, 17.01], [5.541, 4.2, 24.17], [4.368, 0.69, 20.297], [7.011, 7.7, 22.785], [4.47, 4.172, 20.553], [1.76, 0.699, 22.778], [9.54, 0.7, 22.592], [9.499, 2.45, 24.547], [6.686, 9.45, 24.598], [1.758, 4.202, 22.772], [2.875, 9.448, 23.062], [4.244, 9.451, 24.535], [9.833, 0.786, 20.409], [1.096, 9.455, 18.19], [0.295, 0.698, 24.173], [9.539, 4.202, 22.593], [5.537, 7.699, 24.171], [2.202, 3.006, 16.997], [0.296, 4.199, 24.174], [8.695, 0.96, 18.767], [0.293, 7.697, 24.176], [3.192, 4.221, 19.054], [1.442, 5.945, 24.596], [0.361, 9.551, 20.262], [1.442, 2.452, 24.589], [8.025, 4.232, 19.115], [3.064, 2.343, 20.919], [7.19, 2.304, 19.098], [2.878, 5.95, 23.065], [8.127, 9.45, 23.074], [4.245, 2.451, 24.534], [9.652, 4.191, 20.482], [6.686, 2.45, 24.594], [6.972, 0.096, 12.562], [9.011, 1.55, 14.297], [8.13, 2.45, 23.073], [9.924, 7.669, 20.448], [2.877, 2.451, 23.06], [6.271, 5.826, 14.76], [8.37, 2.431, 20.928], [9.54, 7.697, 22.592], [0.376, 5.889, 20.752], [1.799, 5.805, 19.232], [7.229, 6.114, 19.232], [4.287, 7.698, 22.582], [3.538, 1.407, 18.572], [3.278, 4.013, 12.912], [6.048, 2.34, 15.088], [4.047, 6.21, 16.592], [7.262, 9.136, 18.043], [6.66, 8.632, 14.531], [8.355, 9.45, 20.758], [6.298, 0.342, 14.54], [8.785, 7.332, 18.872], [4.403, 4.262, 16.016], [10.014, 9.268, 17.087], [9.579, 3.522, 12.809], [3.535, 6.937, 18.632], [9.632, 1.37, 16.446], [5.636, 7.189, 13.181], [6.942, 4.31, 16.121], [1.05, 2.076, 13.582], [4.645, 3.083, 11.465], [4.511, 9.44, 18.902], [0.948, 7.323, 13.081], [7.938, 10.432, 15.91], [8.229, 8.228, 16.386], [9.306, 7.794, 14.608], [4.549, 9.052, 12.839], [9.438, 8.828, 12.163], [5.588, 5.769, 20.399], [2.294, 5.702, 13.018], [5.002, 0.235, 16.526]]}, "structure_after_r2SCAN": {"cell_angstrom": [10.5, 10.5, 30.0], "elements": "O O O O Si Si O Si Si Si Si O O Si O O O O Si O O O Si O O O Si Si O Si Si Si Si O O O O Si O O O Si O Si O O O O Si O O O O O O Si Si O Si O O O O O Si O O O O Si O O Hf O O O O O O O O O O O O O O Hf O Hf O Hf O O Hf O O O O O Hf Hf O Hf O O O O O Hf O Hf Hf Hf O Hf O Hf O Hf O O O O O O Hf Hf Hf O Hf O O O Hf Hf Hf O O O O Hf Hf O O O O Pa O O O Pa O O O O O Pa Pa Pa O Pa O O O Pa O O O O Pa O", "tags": "1110011010111111010010010010010001010111011110111000001101001110101001011121111211222112221122121211212122222221122212121212111222121121211211121111111111111111111111111111", "positions_angstrom": [[9.201, 6.172, 12.487], [5.759, 4.489, 12.091], [5.677, 2.867, 17.647], [1.158, 9.436, 7.479], [10.282, 9.322, 8.286], [1.204, 4.157, 16.12], [1.561, 4.771, 14.639], [3.871, 9.848, 6.794], [4.248, 9.356, 17.165], [7.702, 5.45, 6.745], [4.181, 0.022, 9.638], [4.017, 6.626, 11.305], [0.685, 4.984, 11.256], [7.046, 9.383, 19.486], [10.274, 3.429, 16.092], [4.475, 1.16, 12.566], [6.388, 6.367, 6.546], [8.18, 10.326, 10.322], [8.786, 3.986, 9.138], [4.925, 8.612, 6.624], [10.454, 3.957, 9.172], [4.45, 1.598, 9.115], [5.206, 7.167, 7.307], [2.646, 9.262, 16.905], [5.641, 7.363, 8.872], [8.546, 9.056, 5.706], [1.892, 0.912, 14.356], [4.771, 2.083, 7.602], [7.656, 3.997, 6.011], [1.36, 4.115, 9.929], [1.164, 9.407, 5.868], [3.706, 4.853, 8.202], [9.131, 0.048, 6.109], [4.842, 4.965, 9.451], [3.899, 6.18, 7.266], [8.475, 4.345, 10.669], [9.299, 10.493, 7.738], [6.822, 0.442, 10.937], [5.643, 10.08, 10.168], [1.677, 5.531, 16.961], [9.624, 7.906, 7.825], [9.575, 10.027, 11.087], [3.29, 1.434, 14.91], [9.9, 7.554, 13.087], [3.169, 10.253, 10.861], [0.422, 7.996, 5.46], [10.004, 0.937, 11.774], [6.486, 6.849, 11.202], [5.255, 6.46, 10.209], [3.931, 3.467, 7.37], [6.352, 2.299, 7.47], [4.395, 0.877, 6.559], [0.125, 0.099, 5.402], [2.744, 9.601, 5.609], [2.257, 10.203, 13.315], [10.065, 1.97, 13.04], [9.46, 7.758, 6.189], [0.854, 0.498, 15.527], [7.792, 2.586, 6.816], [8.871, 6.288, 5.969], [6.519, 2.016, 10.767], [6.282, 0.31, 19.751], [0.334, 2.437, 20.554], [8.246, 1.367, 5.826], [3.61, 10.266, 12.434], [8.867, 2.793, 8.027], [2.422, 3.07, 10.49], [2.251, 5.004, 8.901], [7.91, 5.144, 8.351], [9.578, 4.774, 11.785], [3.472, 9.816, 8.382], [0.035, 9.503, 9.871], [1.776, 2.559, 19.033], [7.87, 6.085, 16.838], [1.362, 9.42, 24.435], [0.435, 4.149, 18.793], [4.893, 8.03, 16.46], [5.639, 5.566, 17.57], [3.839, 6.612, 14.22], [6.605, 5.922, 24.438], [3.264, 9.429, 20.832], [5.507, 2.546, 20.251], [1.677, 7.67, 22.618], [9.42, 9.425, 24.385], [9.417, 5.929, 24.393], [0.862, 7.581, 18.8], [0.651, 0.95, 18.398], [5.458, 0.672, 24.006], [4.207, 4.18, 22.425], [8.049, 5.926, 22.916], [6.259, 8.028, 19.958], [4.267, 7.678, 20.209], [4.207, 0.672, 22.42], [6.933, 4.174, 22.622], [4.048, 2.19, 16.582], [6.932, 0.674, 22.622], [2.993, 6.005, 20.797], [4.163, 5.932, 24.383], [8.292, 5.948, 20.795], [7.961, 2.595, 16.88], [5.461, 4.174, 24.01], [4.284, 0.661, 20.159], [6.931, 7.674, 22.624], [4.393, 4.166, 20.391], [1.68, 0.672, 22.618], [9.459, 0.674, 22.432], [9.419, 2.424, 24.387], [6.606, 9.424, 24.438], [1.678, 4.176, 22.612], [2.795, 9.422, 22.902], [4.164, 9.425, 24.375], [9.769, 0.764, 20.279], [1.058, 9.447, 18.076], [0.215, 0.672, 24.013], [9.458, 4.176, 22.433], [5.457, 7.673, 24.01], [2.134, 2.973, 16.822], [0.215, 4.173, 24.014], [8.628, 0.922, 18.63], [0.212, 7.671, 24.016], [3.102, 4.202, 18.888], [1.361, 5.919, 24.436], [0.314, 9.543, 20.135], [1.362, 2.426, 24.429], [7.912, 4.199, 18.974], [2.983, 2.319, 20.754], [7.129, 2.252, 18.988], [2.798, 5.924, 22.905], [8.047, 9.424, 22.914], [4.164, 2.425, 24.374], [9.554, 4.179, 20.329], [6.606, 2.424, 24.434], [6.993, 0.147, 12.535], [9.098, 1.539, 14.246], [8.049, 2.424, 22.912], [9.856, 7.67, 20.315], [2.796, 2.425, 22.9], [6.388, 5.656, 14.597], [8.29, 2.396, 20.772], [9.46, 7.671, 22.432], [0.29, 5.868, 20.621], [1.69, 5.782, 19.123], [7.181, 6.118, 19.016], [4.207, 7.672, 22.422], [3.429, 1.356, 18.422], [3.345, 4.025, 12.816], [5.997, 2.228, 14.982], [3.875, 6.142, 16.536], [7.152, 9.167, 17.886], [6.734, 8.475, 14.455], [8.285, 9.446, 20.607], [6.17, 0.238, 14.445], [8.711, 7.435, 18.745], [4.399, 4.19, 15.867], [9.94, 9.34, 17.007], [9.64, 3.504, 12.738], [3.418, 6.917, 18.48], [9.554, 1.31, 16.36], [5.714, 7.096, 13.181], [6.718, 4.192, 16.112], [1.12, 2.043, 13.478], [4.681, 3.087, 11.406], [4.431, 9.382, 18.774], [1.007, 7.307, 12.998], [7.876, 10.375, 15.716], [8.223, 8.182, 16.333], [9.423, 7.703, 14.613], [4.641, 9.13, 12.99], [9.48, 8.831, 12.183], [5.509, 5.752, 20.185], [2.336, 5.705, 12.908], [4.946, 0.154, 16.441]]}, "run_times": ["melt and quench of 2 cells with the learned potential PET-MAD, 64 runs (172 atoms): 2,159 to 5,336 s each on 4 vCPUs (AMD EPYC, Intel Xeon).", "r²SCAN relaxation, 128 runs (172 atoms): 265 to 5,356 s each on 16 vCPUs (AMD EPYC, Intel Xeon).", "HSE06 single point, 4 runs (172 atoms): 489 to 1,378 s each on 16 vCPUs (AMD EPYC, Intel Xeon)."]}